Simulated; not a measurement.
{"formula": "Ni7Pt", "space_group": "Fm-3m", "property": "surface energy and work function", "of": {"face": "(1 1 0)", "termination": "half a plane of Ni, with Ni3Pt at 1.26 Å beneath it as cut"}, "method": {"name": "r²SCAN on a slab", "program": "dft", "known_error": "In our r²SCAN tests on four faces of Fe and Ni, work functions were 0.25 to 1.0 eV too low, and Fe's mean surface energy matched measurement; other magnets' are untested."}, "notes": ["The slab was started in the crystal's magnetic order, and no other was tried at the face.", "The surface stress is rough: in our test on one face of a metal, it went from 0.8 to 1.9 N/m with the mesh and the thickness.", "The moments are sizes, for each element's outermost atoms, however deep those lie. Each is within a sphere whose radius is about 0.4 of its atom's shortest bond, so a change in that bond at the face changes the value by that alone.", "The cut leaves half of one plane on each side, and a face that ends in a whole plane can have very different values.", "The cut breaks 50.2 Ni–Ni (2.52 Å) and 16.7 Ni–Pt (2.52 Å) bonds per nm², for the two new faces together.", "The slab is bare and stoichiometric. A learned potential (PET-OMat) chose its cut and starting positions, from which r²SCAN relaxed it. A reconstruction may have been missed, and no other thickness was tried.", "The values leave out spin–orbit coupling.", "The remaining notes are on the crystal's structure and ground state.", "r²SCAN can give a metal moments that are too large, or that the real one lacks, and can choose the wrong order."], "values": {"surface_energy_J_per_m2": 2.37, "work_function_eV": 4.58, "tensile_surface_stress_averaged_over_directions_N_per_m": 2.3, "outer_atoms_move_out_from_slab_middle_A": {"Ni": -0.17}, "moment_within_spheres_of_topmost_atoms_μB": {"Ni": 0.92}, "their_moment_within_spheres_in_the_crystal_μB": {"Ni": 0.81}}, "structure": {"cell": {"a": 7.119}, "sites": [["Ni", "4a", 0, 0, 0], ["Ni", "24d", 0, 0.25, 0.25], ["Pt", "4b", 0.5, 0.5, 0.5]], "relaxed_in": "r²SCAN", "starting_structure": "a calculated one from the Alexandria database", "slab": {"atoms": 40, "thickness_A": 12.6, "surface_cell": {"a": 5.03, "b": 7.12, "gamma": 90.0}}}, "ground_state": {"method": "r²SCAN", "program": "dft", "energy_above_hull_meV_per_atom": 10, "magnetic_order": "ferromagnetic"}, "notes_on_the_results": {"notes": ["Another cut of this face gives 2.32 J/m², as the mean of its two sides."]}, "run_times": {"this_property": ["The learned potential PET-OMat, first guess at the structure, which DFT may not use (8 atoms): 9 s on 4 vCPUs (AMD EPYC).", "The learned potential PET-OMat, screening and relaxations of candidate slabs, 3 runs (at most 96 atoms): from 24 s (1 face) to 52 s (7 faces) on 16 vCPUs (AMD EPYC), summing to 1.8 min.", "r²SCAN relaxation in a fixed cell, 3 runs (spin-polarised, cell with vacuum): from 45 s (24 atoms, 64 k-points, 4 steps) to 5.2 min (40 atoms, 48 k-points, 4 steps) on 16 vCPUs (AMD EPYC), summing to 9.8 min.", "r²SCAN relaxation in a fixed cell (24 atoms, 64 k-points, spin-polarised, cell with vacuum, 5 steps): 5 s on one H100 GPU.", "r²SCAN single point, 5 runs (spin-polarised): from 2.7 min (8 atoms, 1,936 k-points) to 9.8 min (24 atoms, 121 k-points, cell with vacuum) on 4 vCPUs, summing to 25 min.", "r²SCAN single point, 2 runs (40 atoms, 88 k-points, spin-polarised, cell with vacuum): 3.6 to 5.2 min each on 16 vCPUs (AMD EPYC).", "Together these used 7.1 vCPU-hours and 5 s of an H100.", "These runs were for 4 cuts of its faces together."]}}